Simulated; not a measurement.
{"formula": "Cu2O", "space_group": "Pn-3m", "property": "a dopant's or impurity's charge states, levels and formation energy", "of": {"defect": "B on Cu's site"}, "series": ["Guests on Cu's site in Cu2O (Pn-3m)", "B on Cu's site in different crystals"], "results": {"r²SCAN": {"method": {"name": "r²SCAN supercell at one k-point, searched from several starting structures in PBEsol, with more supplied afterwards, corrected for its size, and set against HSE06's band edges, with the energies of the states that are stable or nearly so from a larger supercell of 120 atoms", "program": "VASP 6.6.1 for the supercells and the alignment of the band edges, and our DFT code for the host's permittivities, gap in HSE06 and competing phases, with our own scripts for the search, the relaxations and the size correction", "known_error": "As it's run here, against 16 measured levels of s and p elements on a site (12 in Si or Ge), this method was 0.09 eV off on average, or 7% of the gap (34% at worst), where guessing mid-gap is 31% off. That passed our mark. It gave no value for 2 more. The tests of the method as it's run here weren't blind: the calculation, and our rules for which values count, were refined after results on those cases had been seen, though nothing was fitted to them. Formation energies were checked only for 8 interstitial 3d metals in Si, and were 0.43 eV (16%) from measured ones on average, and mostly too low.", "formation_energies": "They are VASP's, all raised by 0.19 eV, which is our DFT code's difference from it on single points at a charge of 0, each with its own elements. That is because VASP's PAW files here are lighter."}, "values": {"host_band_gap_in_HSE06_eV": 2.03, "stable_charges": [2, 1, 0], "further_charges_may_be_stable": true, "transition_levels": [{"charges": "+2/+1", "above_valence_band_eV": 0.39, "below_conduction_band_eV": 1.64}, {"charges": "+1/0", "above_valence_band_eV": 0.54, "below_conduction_band_eV": 1.49}], "formation_energy_with_fermi_level_at_valence_band_top_eV": {"+2": 3.35, "+1": 3.74, "0": 4.29}, "formation_energy_with_fermi_level_in_mid_gap_eV": 4.29, "growth_for_these_energies": {"favours_the_defect": "most", "chemical_potentials_from_elements_at_0_K_eV": {"B": -4.19, "Cu": 0.0}, "in_equilibrium_with": ["the phases into which the crystal would decompose, in its place", "elemental Cu", "solid CuO from the Materials Project", "solid CuB₂O₄ from the Materials Project"]}, "unpaired_electrons": {"+2": 0, "+1": 1, "0": 0}}, "bader_charges": {"method": "Bader's partition of r²SCAN's density in our DFT code, on VASP's structures and spins, in units of e. They are usually much smaller than formal charges.", "by_the_cell's_charge": {"+2": {"guest": 1.69, "atom_that_it_replaces": 0.57, "nearest_neighbours": [{"element": "O", "count": 2, "mean_charge": -1.44, "in_the_perfect_crystal": -1.15}]}, "+1": {"guest": 1.48, "atom_that_it_replaces": 0.57, "nearest_neighbours": [{"element": "O", "count": 2, "mean_charge": -1.42, "in_the_perfect_crystal": -1.15}]}, "0": {"guest": 1.42, "atom_that_it_replaces": 0.57, "nearest_neighbours": [{"element": "O", "count": 2, "mean_charge": -1.42, "in_the_perfect_crystal": -1.15}]}}}, "second_code": {"method": "Our DFT code repeated the stable states in r²SCAN as single points on VASP's structures and spins, with its own PAW files and its own energies of the elements. It then searched each for a lower electronic state, with the spin free and the atoms held. The structures, the band edges, any change in a larger supercell and any hydrogen-like estimate are taken from the first calculation, so those aren't checked.", "levels_above_valence_band": {"(+2/+1)": {"VASP_eV": 0.39, "dft_eV": 0.42, "difference_as_percent_of_the_gap": 1.4}, "(+1/0)": {"VASP_eV": 0.54, "dft_eV": 0.57, "difference_as_percent_of_the_gap": 1.3}}, "formation_energy_from_the_elements_in_mid_gap": {"dft_eV": 0.1}, "search_by_charge": {"+2": "It found no state more than 0.05 eV lower.", "+1": "It found no state more than 0.05 eV lower.", "0": "It found no state more than 0.05 eV lower."}}, "g0w0": {"method": "Our DFT code ran G₀W₀ from r²SCAN, without spin–orbit coupling, on the host's own cell, with a k-mesh of 4×4×4, and on the defect's closed shells, with the supercell's 54 sites and one k-point. A closed shell's quasiparticle gives the level with the atoms held, and our own code corrects that for the cell's size, taking its charge as a point. VASP's energy of the relaxation that follows is added where an electron leaves, and subtracted where one arrives. A level that takes several electrons at once is the mean of its steps. These levels weren't converged in the cell's size or checked against measurements, and a d or f level can depend strongly on the functional from which G₀W₀ starts.", "host's_gap_eV": 1.7, "levels": {"(+2/+1)": {"r²SCAN's_level_as_percent_of_HSE06's_gap": 19, "G₀W₀'s_level_above_its_valence_band_eV": -0.05, "as_percent_of_its_gap": -3, "steps": [{"from_charge": 2, "to_charge": 1, "G₀W₀'s_level_with_the_atoms_held_eV": 0.09, "r²SCAN's_relaxation_energy_eV": 0.13, "change_in_a_larger_supercell_eV": -0.01}]}, "(+1/0)": {"r²SCAN's_level_as_percent_of_HSE06's_gap": 27, "G₀W₀'s_level_above_its_valence_band_eV": 0.09, "as_percent_of_its_gap": 5, "steps": [{"from_charge": 0, "to_charge": 1, "G₀W₀'s_level_with_the_atoms_held_eV": 0.18, "r²SCAN's_relaxation_energy_eV": -0.04, "change_in_a_larger_supercell_eV": -0.05}]}}}}, "HSE06": {"method": {"name": "HSE06 supercell at one k-point, with the atoms relaxed from where r²SCAN left them after a search in PBEsol, and also from where the other hybrid did, and from the structures that were supplied afterwards, and corrected for its size, with r²SCAN's changes of energy in a larger supercell of 120 atoms", "program": "Our DFT code, after the semilocal runs in VASP 6.6.1, with our own scripts for the search, the relaxations and the size correction", "known_error": "As it's run here, against 18 measured levels of s and p elements on a site (13 in Si or Ge), this method was 0.08 eV off on average, or 9% of the gap (36% at worst), and mostly too high, where guessing mid-gap is 32% off. That passed our mark. The tests of the method as it's run here weren't blind: the calculation, and our rules for which values count, were refined after results on those cases had been seen, though nothing was fitted to them."}, "values": {"host_band_gap_eV": 2.03, "stable_charges": [2, 1, 0], "further_charges_may_be_stable": true, "transition_levels": [{"charges": "+2/+1", "above_valence_band_eV": 0.09, "below_conduction_band_eV": 1.94}, {"charges": "+1/0", "above_valence_band_eV": 0.45, "below_conduction_band_eV": 1.58}], "capture_of_a_carrier": {"charge_before": 1, "captures": "electron", "zero_phonon_line_eV": 1.58, "relaxation_energy_eV": 0.86, "mean_phonon_energy_meV": 29, "huang_rhys_factor": null, "classical_barrier_to_nonradiative_capture_eV": 0.15, "emission_peak_if_radiative_eV": 0.72, "emission_width_at_300_K_eV": 0.52}}}, "DD-RSH-CAM": {"method": {"name": "DD-RSH-CAM supercell at one k-point, with the atoms relaxed from where r²SCAN left them after a search in PBEsol, and also from where the other hybrid did, and from the structures that were supplied afterwards, and corrected for its size, with r²SCAN's changes of energy in a larger supercell of 120 atoms", "program": "Our DFT code, after the semilocal runs in VASP 6.6.1, with our own scripts for the search, the relaxations and the size correction", "known_error": "As it's run here, against 16 measured levels of s and p elements on a site (13 in Si or Ge), this method was 0.10 eV off on average, or 10% of the gap (42% at worst), and mostly too high, where guessing mid-gap is 31% off. That passed our mark. It gave no value for 2 more. The tests of the method as it's run here weren't blind: the calculation, and our rules for which values count, were refined after results on those cases had been seen, though nothing was fitted to them."}, "values": {"host_band_gap_eV": 2.34, "stable_charges": null, "transition_levels": [{"charges": "+1/0", "above_valence_band_eV": null, "below_conduction_band_eV": null}]}}}, "formation_energy_from_the_elements_in_mid_gap": {"about": "The guest comes from its element at 0 K, and any atom that it replaces returns to its own, so no compound limits their chemical potentials. The Fermi level is in the middle of HSE06's gap, and each method has its own lowest charge there. The elements have r²SCAN's structures and magnetic orders in each method, but for weak moments and moves worth under 0.05 eV, and any change that r²SCAN found in a larger supercell is added in each. Unless it's noted otherwise, the r²SCAN and rev-vdW-DF2 values are VASP's, shifted by our DFT code's difference from it on single points in r²SCAN. The HSE06 value comes from the same code and supercells as its levels, with no dispersion forces. The rev-vdW-DF2 value comes from single points in VASP on r²SCAN's structures and spins, at each charge within 0.5 eV of the lowest in r²SCAN. HSE06's and rev-vdW-DF2's formation energies haven't been checked against measurements.", "r²SCAN": {"program": "VASP, shifted towards our DFT code", "charge": 0, "energy_eV": 0.1}, "HSE06": {"program": "our DFT code", "charge": 0, "energy_eV": 0.31, "by_charge_with_fermi_level_at_valence_band_top_eV": {"+2": -0.24, "+1": -0.15, "0": 0.31}}, "rev-vdW-DF2": {"program": "VASP, shifted towards our DFT code", "charge": 0, "energy_eV": -0.03}, "agreement": {"on_the_sign": "too near zero to tell", "spread_eV": 0.34, "spread_as_percent_of_the_mean_size": 232}}, "explaining_quantities": {"about": "These are for the first supercell, and the charges that came out stable, except those whose energy is only an estimate. Each functional relaxes from the last one's structure, and stops once it's predicted to gain under 8 meV more (16 in r²SCAN, after its first step), so distances may be a few hundredths of an Å off its own minimum, or still the last one's. One k-point can split bonds that should be equal, by as much as 6% for a soft centre in a narrow gap, and so a splitting of that size doesn't show a real distortion. A guest's move off its site may be false too. Orbitals are Kohn–Sham ones at the supercell's one k-point, which misses the band edges, and count from that functional's own valence-band top with no correction for the cell's charge, so they aren't transition levels. The nearest atoms needn't all be bonded.", "host_band_edges_on_r²SCAN's_structure_with_the_mean_potentials_aligned": {"r²SCAN": {"valence_band_top_eV": 0.0, "conduction_band_bottom_eV": 0.79}, "HSE06": {"valence_band_top_eV": -0.82, "conduction_band_bottom_eV": 1.21}}, "host_static_permittivity_in_r²SCAN_principal_values": [9.2, 9.2, 9.2], "r²SCAN": {"moments_and_shares": "within VASP's atomic spheres", "nearest_atoms_of_the_replaced_atom_Å": {"O": [1.84, 1.84]}, "by_charge": {"+2": {"nearest_atoms_Å": {"O": [1.38, 1.39]}, "guest_off_its_site_Å": 0.72, "largest_move_of_a_host_atom_Å": 0.62, "the_cell's_moment_μB": 0, "highest_filled_orbital": {"eV": -0.28, "percent_on_the_guest": 0}, "lowest_empty_orbital": {"eV": 0.18, "percent_on_the_guest": 9}}, "+1": {"nearest_atoms_Å": {"O": [1.41, 1.41]}, "guest_off_its_site_Å": 0.67, "largest_move_of_a_host_atom_Å": 0.61, "the_cell's_moment_μB": 1, "moment_on_the_guest_μB": 0.1, "highest_filled_orbital": {"eV": 0.05, "percent_on_the_guest": 7}, "lowest_empty_orbital": {"eV": 0.52, "percent_on_the_guest": 6}}, "0": {"nearest_atoms_Å": {"O": [1.38, 1.45]}, "guest_off_its_site_Å": 0.61, "largest_move_of_a_host_atom_Å": 1.04, "the_cell's_moment_μB": 0, "highest_filled_orbital": {"eV": 0.04, "percent_on_the_guest": 4}, "lowest_empty_orbital": {"eV": 1.09, "percent_on_the_guest": 1}}}}, "HSE06": {"moments_and_shares": "Hirshfeld's and Voronoi's, in our DFT code", "nearest_atoms_of_the_replaced_atom_Å": {"O": [1.84, 1.84]}, "by_charge": {"+2": {"nearest_atoms_Å": {"O": [1.35, 1.36]}, "guest_off_its_site_Å": 0.69, "largest_move_of_a_host_atom_Å": 0.62, "the_cell's_moment_μB": 0, "highest_filled_orbital": {"eV": -0.28, "percent_on_the_guest": 0}, "lowest_empty_orbital": {"eV": 1.23, "percent_on_the_guest": 19}}, "+1": {"nearest_atoms_Å": {"O": [1.39, 1.4]}, "guest_off_its_site_Å": 0.65, "largest_move_of_a_host_atom_Å": 0.62, "the_cell's_moment_μB": 1, "moment_on_the_guest_μB": 0.15, "highest_filled_orbital": {"eV": 0.19, "percent_on_the_guest": 17}, "lowest_empty_orbital": {"eV": 1.79, "percent_on_the_guest": 12}}, "0": {"nearest_atoms_Å": {"O": [1.36, 1.44]}, "guest_off_its_site_Å": 0.6, "largest_move_of_a_host_atom_Å": 1.01, "the_cell's_moment_μB": 0, "highest_filled_orbital": {"eV": 0.26, "percent_on_the_guest": 10}, "lowest_empty_orbital": {"eV": 2.32, "percent_on_the_guest": 1}}}}, "DD-RSH-CAM": {"moments_and_shares": "Hirshfeld's and Voronoi's, in our DFT code", "nearest_atoms_of_the_replaced_atom_Å": {"O": [1.84, 1.84]}, "by_charge": {"+1": {"is_settled": false, "nearest_atoms_Å": {"O": [1.39, 1.39]}, "guest_off_its_site_Å": 0.65, "largest_move_of_a_host_atom_Å": 0.62, "the_cell's_moment_μB": 1, "moment_on_the_guest_μB": 0.1, "highest_filled_orbital": {"eV": 0.73, "percent_on_the_guest": 18}, "lowest_empty_orbital": {"eV": 3.12, "percent_on_the_guest": 7}}, "0": {"is_settled": false, "nearest_atoms_Å": {"O": [1.35, 1.43]}, "guest_off_its_site_Å": 0.57, "largest_move_of_a_host_atom_Å": 1.0, "the_cell's_moment_μB": 0, "highest_filled_orbital": {"eV": 0.48, "percent_on_the_guest": 15}, "lowest_empty_orbital": {"eV": 2.72, "percent_on_the_guest": 2}}}}}, "structure": {"host": {"relaxed_in": "r²SCAN", "relaxed_by": "our DFT code", "origin_choice": 2, "cell": {"a": 4.247}, "sites": [["Cu", "4b", 0, 0, 0], ["O", "2a", 0.25, 0.25, 0.25]], "starting_structure": "a measured one from the Crystallography Open Database"}, "defect_in_r²SCAN": {"supercell_vectors_Å": [[0.0, -4.247, -8.493], [-8.493, 0.0, 4.247], [-4.247, 8.493, 0.0]], "the_16_nearest_atoms_from_the_guest_by_charge_Å": {"+2": [["O", 1.22, 0.45, 0.47], ["O", -0.23, -0.97, -0.97], ["Cu", -1.5, 1.64, -0.24], ["Cu", -1.48, -0.26, 1.66], ["Cu", 0.56, 1.74, 1.8], ["Cu", -1.41, -0.21, -2.31], ["Cu", -1.42, -2.31, -0.22], ["O", -2.78, 0.72, 0.75], ["Cu", 2.47, 1.67, -0.39], ["Cu", 2.48, -0.43, 1.65], ["O", -0.45, -1.28, 2.83], ["O", -0.52, 2.84, -1.28], ["Cu", 0.72, -2.19, -2.16], ["Cu", 0.58, 1.93, -2.45], ["Cu", 0.61, -2.5, 1.92], ["Cu", 2.76, -0.3, -2.47]], "+1": [["O", 1.27, 0.41, 0.45], ["O", -0.18, -1.0, -0.98], ["Cu", -1.43, 1.6, -0.2], ["Cu", -1.45, -0.24, 1.63], ["Cu", 0.53, 1.7, 1.76], ["Cu", -1.38, -0.19, -2.26], ["Cu", -1.39, -2.29, -0.19], ["Cu", 2.47, 1.65, -0.39], ["Cu", 2.5, -0.47, 1.62], ["O", -2.85, 0.78, 0.81], ["Cu", 0.74, -2.19, -2.17], ["Cu", 0.53, 1.97, -2.47], ["O", -0.5, -1.33, 2.87], ["O", -0.58, 2.9, -1.31], ["Cu", 0.58, -2.52, 1.95], ["Cu", 2.73, -0.28, -2.47]], "0": [["O", 1.37, -0.08, -0.09], ["O", -0.66, -0.91, -0.92], ["Cu", -0.49, 1.36, 1.37], ["Cu", 2.25, 1.48, -0.6], ["Cu", 2.27, -0.68, 1.44], ["Cu", -2.17, -0.48, 1.82], ["Cu", -2.22, 1.78, -0.44], ["Cu", -1.88, -0.25, -2.23], ["Cu", -1.85, -2.26, -0.27], ["Cu", 0.17, -2.16, -2.2], ["Cu", 0.01, 1.82, -2.67], ["Cu", 0.09, -2.64, 1.88], ["O", -3.24, 0.62, 0.68], ["O", -1.02, -1.56, 2.88], ["O", -1.14, 2.81, -1.62], ["Cu", 2.31, -0.48, -2.63]]}}}, "notes": {"on all the methods": ["Charges from +2 to 0 were calculated, in a supercell of 54 atoms whose images lie 9.5 Å apart. There, at one mean-value k-point, away from Γ, VASP relaxed 39 defect structures with PBEsol, and then, with r²SCAN, the best at each charge that the defect held. A relaxation stops, often at its first step in the second functional, once it is predicted to gain under 4 meV more in the first or 8 meV in the second (16 after its first step), and that gain is counted. One that runs out of steps may have up to 50 meV left. The size correction (after Kumagai and Oba) uses a static permittivity of 9.2. Of the structures in PBEsol, 28 began from random distortions, at charges of +2, +1 and 0. Where PBEsol left other forms near the best there, the lowest few were relaxed in r²SCAN too. Last, one in PBEsol began from the best structure of a nearby charge. That stage found no clearly lower state that is counted. Since the first supercell's size can decide between close structures, one more of them, at a charge of 0, was relaxed in r²SCAN in a larger one too. No clearly lower state came of that. After all that, one more structure was supplied, since other runs of ours suggested a lower state or a further stable charge. At 0 there was one that we had relaxed from HSE06's structure in a first pass. That one was relaxed in r²SCAN in the first supercell and, if it was sound there, in the larger one, which decides. That lowered r²SCAN's own state by 0.41 eV at 0. No such find was supplied at other charges, whose changes in the larger supercell stay as they were.", "Only the nearest neighbours are listed, so longer bonds may be left out.", "Every value leaves out spin–orbit coupling, which in r²SCAN narrows the host's gap by 0.09 eV (11%).", "The host was relaxed with its symmetry kept. On a coarser k-mesh that both codes took, VASP's gap with the supercell's PAW files differs from our DFT code's in HSE06 by +0.007 eV (+0.4%), and in DD-RSH-CAM by +0.018 eV (+0.8%).", "DD-RSH-CAM's share of exact exchange comes from the electronic permittivity in r²SCAN, and wasn't made self-consistent. Fitted to the screening in the random-phase approximation on r²SCAN's bands, its inverse range is 1.37 Å⁻¹.", "The search can still miss a lower structure. In 91 settled defects of a random sample, twelve further random starting structures at each charge that they held lowered the least energy at some Fermi level by over 0.1 eV in 11, in r²SCAN's first supercell. The median of those falls was 0.4 eV (17% of the gap), and the largest 1.9 eV. Counting unstable charges too, 27 of 424 states fell by over 0.1 eV. This record's values include no such further random structures.", "To scale any error here, 0.1 eV is 4.9% of this crystal's gap in HSE06. The tests and other runs of ours that the methods' notes cite mostly used earlier builds of the programs."], "on r²SCAN": ["Aligned by the mean electrostatic potential, HSE06's valence-band top lies 0.82 eV below r²SCAN's, and its conduction-band bottom 0.42 eV above r²SCAN's, whose gap is 0.79 eV with the supercell's settings. Unless it is said below, a deep level stays put while those edges move, so its depth changes by that edge's shift.", "With r²SCAN, VASP also relaxed the states that are stable or nearly so in a larger supercell, of 120 atoms whose images lie 12.7 Å apart, and corrected them likewise. That changed their energies by −0.03 eV at +2, −0.04 eV at +1 and −0.09 eV at 0. The results include those changes, while the structures and the relaxation that follows a capture are the first cell's. Any other charge takes the change of the nearest one that was repeated. Counting from the valence-band top, the first cell alone gave (+2/+1) at 0.40 eV; (+1/0) at 0.59 eV.", "At a charge of +2, it has 2 O at 1.39 Å, where Cu had 2 O at 1.84 Å, and lies 0.7 Å off the site. At a charge of +1, with one unpaired electron and 62% of the atoms' spin on two Cu, one B and one O, it has 2 O at 1.41 Å, where Cu had 2 O at 1.84 Å, and lies 0.7 Å off the site. At a charge of 0, it has 2 O at 1.38 to 1.45 Å, where Cu had 2 O at 1.84 Å, and lies 0.6 Å off the site, and 2 O atoms have moved 0.9 to 1.0 Å off their sites.", "These energies put the crystal 34 meV per atom above its competing phases of other formulas, so it is taken as level with them, which narrows the chemical potentials' range or fixes them.", "The atoms then move, by 10.1 amu^½ Å in mass-weighted distance, and give 0.64 eV to phonons, so the emission peaks at 0.85 eV. Of that relaxation, 0.02 eV is the correction for the cell's size, mostly for the ions' polarisation beyond it. The motion and its forces are only those within the cell. By the forces that set off that motion, the phonons' mean energy is 17 meV, and so the Huang–Rhys factor is 38. That makes the band 0.24 eV wide at half its height in the cold, and 0.44 eV at 300 K. The two states' parabolas cross 0.28 eV up, which is the classical barrier to capture without light. Any error in HSE06's gap passes into these energies. Stiff modes rule the phonons' mean energy, so the Huang–Rhys factor is a lower bound. In our tests of an earlier version of this method in GaN, emission peaks were 0.15 to 0.9 eV too low, or 4 to 26% of its gap.", "No run was made at a negative charge, since the search stops where PBEsol shows no level of the defect's own for more electrons, so such a state isn't ruled out.", "O₂ is taken as no richer than at 1000 K and 1 bar, and all else is at 0 K.", "The level (+2/+1) lies inside r²SCAN's own valence band, and would leave the gap if it moved with that edge to HSE06's. The level (+1/0) lies inside r²SCAN's own valence band, and would leave the gap if it moved with that edge to HSE06's. The charge +1 is stable by only 0.08 eV, which is within this method's error, so it may not be stable at all.", "The chemical potentials rest on energies at 0 K in r²SCAN, by our DFT code, of the elements, the host and any competing phases, each relaxed within its symmetry and searched for lower magnetic states in small cells. Those phases were picked from lists of known and predicted crystals by earlier calculations and learned potentials' estimates, so one may have been missed. Unmeasured cells that seem to be only the host with a little of the guest weren't counted.", "Between the charges +1 and 0 this B's Bader charge changes by only 0.06 e, so the carriers that make that difference probably lie mostly on the host's atoms."], "on HSE06": ["Our DFT code then relaxed the perfect cell and six of the defect's structures in HSE06, on the same lattice. The perfect cell's atoms moved by up to 0.01 Å, which gained 0.01 eV, and the defect's structures were given the same moves beforehand. The valence-band top is the perfect cell's highest level, moved by HSE06's step from its k-point to the true top, and the gap of 2.0 eV is HSE06's by our DFT code.", "At each structure's end our DFT code searched for a lower electronic state, with the net spin free. The atoms were held in that search, so it can miss a state that is lower only once they have moved. For the states that count it found none more than 0.03 eV lower.", "At a charge of +2 the defect was also relaxed from the structure and spin that it has in DD-RSH-CAM, which gave no clearly lower state that it holds tightly. At a charge of 0 the defect was also relaxed from the structure and spin that it has in DD-RSH-CAM, which gave the state that counts, whose gain on relaxing is from there. Last, this hybrid relaxed the defect straight from each supplied structure. At 0 that gave no clearly lower state that is counted.", "With r²SCAN, VASP also relaxed the states that are stable or nearly so in a larger supercell, of 120 atoms whose images lie 12.7 Å apart, and corrected them likewise. That changed their energies by −0.03 eV at +2, −0.04 eV at +1 and −0.09 eV at 0. HSE06 wasn't run in that cell, and its energies at those charges are given the same changes. Any other charge takes the change of the nearest one that was repeated.", "As the Fermi level rises through the gap, the defect's charge goes from +2 to +1, then 0. (+2/+1) lies 0.09 eV above the valence-band top and 1.94 eV below the conduction-band bottom. (+1/0) lies 0.45 eV above the valence-band top and 1.58 eV below the conduction-band bottom. No negative state was found to be stable in the gap.", "Counting from the valence-band top, the study from r²SCAN's energies, in the same gap, has (+2/+1) at 0.39 eV; (+1/0) at 0.54 eV.", "At a charge of +2, it has 2 O at 1.36 Å, where Cu had 2 O at 1.84 Å, and lies 0.7 Å off the site. At a charge of +1, with one unpaired electron and 63% of the atoms' spin on two Cu and one B, it has 2 O at 1.39 Å, where Cu had 2 O at 1.84 Å, and lies 0.7 Å off the site. At a charge of 0, it has 2 O at 1.36 to 1.44 Å, where Cu had 2 O at 1.84 Å, and lies 0.6 Å off the site, and 2 O atoms have moved 0.9 to 1.0 Å off their sites.", "The defect's own relaxation in HSE06 gained 0.13 eV at +2, 0.07 eV at +1 and 0.04 eV at 0.", "At a charge of +1 the defect can capture an electron from the conduction-band bottom, which frees 1.58 eV. The atoms then move, by 9.0 amu^½ Å in mass-weighted distance, and give 0.86 eV to phonons, so the emission peaks at 0.72 eV. Of that relaxation, 0.02 eV is the correction for the cell's size, mostly for the ions' polarisation beyond it. The motion and its forces are only those within the cell. By the forces that set off that motion, the phonons' mean energy is 29 meV. That makes the band 0.37 eV wide at half its height in the cold, and 0.52 eV at 300 K. The two states' parabolas cross 0.15 eV up, which is the classical barrier to capture without light. Any error in HSE06's gap passes into these energies. Stiff modes rule the phonons' mean energy, and far softer ones the atoms' motion, so that Huang–Rhys factor can't be trusted. This hybrid's light, as it's calculated here, wasn't checked against measurement.", "No run was made at a negative charge, since the search stops where PBEsol shows no level of the defect's own for more electrons, so such a state isn't ruled out. That near the valence-band top, and at so high a charge, (+2/+1) may not lie in the gap at all, given the error of the correction for the cell's size."], "on DD-RSH-CAM": ["Our DFT code then relaxed the perfect cell and six of the defect's structures in DD-RSH-CAM, on the same lattice. The perfect cell's atoms moved by up to 0.01 Å, which gained 0.01 eV, and the defect's structures were given the same moves beforehand. The valence-band top is the perfect cell's highest level, moved by DD-RSH-CAM's step from its k-point to the true top, and the gap of 2.3 eV is DD-RSH-CAM's by our DFT code. DD-RSH-CAM's share of exact exchange falls from 100% at short range to 12% at long range, which is the inverse of the crystal's electronic permittivity, and is half way between at 0.3 Å. In our tests DD-RSH-CAM gives Cu₂O its measured gap, but makes those of CuCl, CuBr and CuI 0.5 to 0.8 eV too wide.", "At each structure's end our DFT code searched for a lower electronic state, with the net spin held, since that search didn't finish in the perfect cell. The atoms were held in that search, so it can miss a state that is lower only once they have moved. For the states that count it found none more than 0.03 eV lower.", "At a charge of +2 the defect was also relaxed from the structure and spin that it has in HSE06, which gave no clearly lower state that it holds tightly. At a charge of 0 the defect was also relaxed from the structure and spin that it has in HSE06, which gave no clearly lower state that it holds tightly. Last, this hybrid relaxed the defect straight from each supplied structure. At 0 that gave no clearly lower state that is counted.", "With r²SCAN, VASP also relaxed the states that are stable or nearly so in a larger supercell, of 120 atoms whose images lie 12.7 Å apart, and corrected them likewise. That changed their energies by −0.03 eV at +2, −0.04 eV at +1 and −0.09 eV at 0. DD-RSH-CAM wasn't run in that cell, and its energies at those charges are given the same changes. Any other charge takes the change of the nearest one that was repeated.", "As the Fermi level rises through the gap, the defect's charge seems to go from +1 to 0. (+1/0) isn't settled, and came out 1.68 eV above the valence-band top and 0.66 eV below the conduction-band bottom. No negative state was found to be stable in the gap.", "Counting from the valence-band top, the study from r²SCAN's energies, in HSE06's gap of 2.0 eV, has (+2/+1) at 0.39 eV; (+1/0) at 0.54 eV.", "At a charge of +1, with one unpaired electron, it has 2 O at 1.39 Å, where Cu had 2 O at 1.84 Å, and lies 0.7 Å off the site. At a charge of 0, it has 2 O at 1.35 to 1.43 Å, where Cu had 2 O at 1.84 Å, and lies 0.6 Å off the site, and 2 O atoms have moved 0.9 to 1.0 Å off their sites.", "At a charge of +2 it can rearrange, but the best such structure that was found misses being stable by 0.10 eV where it comes nearest: it has 2 O at 1.28 Å, where Cu had 2 O at 1.84 Å.", "The defect's own relaxation in DD-RSH-CAM gained 0.45 eV at +2, 0.26 eV at +1 and 0.63 eV at 0.", "The following capture's numbers are only for information, and aren't settled, since its level isn't. At a charge of 0 the defect can capture a hole from the valence-band top, which frees 1.68 eV. The atoms then move, by 8.2 amu^½ Å in mass-weighted distance, and give 0.16 eV to phonons, so the emission peaks at 1.52 eV. Of that relaxation, 0.03 eV is the correction for the cell's size, mostly for the ions' polarisation beyond it. The motion and its forces are only those within the cell. By the forces that set off that motion, the phonons' mean energy is 67 meV, and so the Huang–Rhys factor is 2.4. That makes the band 0.24 eV wide at half its height in the cold, and 0.26 eV at 300 K. The two states' parabolas cross 3.6 eV up, which is the classical barrier to capture without light. Any error in DD-RSH-CAM's gap passes into these energies.", "No run was made at a negative charge, since the search stops where PBEsol shows no level of the defect's own for more electrons, so such a state isn't ruled out."]}, "run_times": ["HSE06 single point, with a search for lower states, in our DFT code, 2 runs (54 atoms): 154 to 524 s each on 8 vCPUs (AMD EPYC, Intel Xeon).", "HSE06 relaxation, with a search for lower states, in our DFT code, 7 runs (54 atoms): 206 to 1,841 s each on 8 vCPUs (AMD EPYC, Intel Xeon).", "HSE06 band edges of the host in our DFT code (6 atoms): 7 s on 16 vCPUs (AMD EPYC).", "DD-RSH-CAM single point, with a search for lower states, in our DFT code, 2 runs (54 atoms): 1,807 to 2,464 s each on 8 vCPUs (AMD EPYC, Intel Xeon).", "DD-RSH-CAM relaxation, with a search for lower states, in our DFT code, 8 runs (54 atoms): 255 to 7,295 s each on 8 vCPUs (AMD EPYC, Intel Xeon).", "DD-RSH-CAM band edges of the host in our DFT code (6 atoms): 8 s on 16 vCPUs (AMD EPYC).", "HSE06 single point of a reference in our DFT code, 2 runs (1 to 12 atoms): 20 to 38 s each on 8 vCPUs (AMD EPYC).", "r²SCAN single point, with a search for lower states, in our DFT code, 4 runs (54 atoms): 33 to 99 s each on 8 vCPUs (AMD EPYC, Intel Xeon).", "r²SCAN single point of a reference in our DFT code, 2 runs (1 to 12 atoms): 4 s each on 8 vCPUs (AMD EPYC).", "G₀W₀ of the host in our DFT code (6 atoms): 28 s on 16 vCPUs (Intel Xeon).", "G₀W₀ of a doped supercell in our DFT code, 2 runs (54 atoms): 51 to 161 s each on 16 vCPUs (AMD EPYC, Intel Xeon)."]}